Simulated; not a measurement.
{"formula": "Sr2BiSb2", "space_group": "Immm", "property": "relaxed structure and formation energy", "method": {"name": "r²SCAN+rVV10", "program": "dft", "known_error": "On compounds with a large volume per atom in our tests, it missed measured formation enthalpies by 0.06 eV per atom and volumes by 1.7% on average. Its competing phases and elements may have used one too. Put on one zero, their energies agreed within 0.13 meV per atom in nine of ten, but about one magnetic run in fifty ended in another state."}, "notes": ["A learned potential took the relaxation's first steps, and DFT finished it. No distortion of lower symmetry was looked for, except any that an order of spins or orbitals brings, so the crystal may be unstable against one.", "The hull is built from a list of measured and predicted phases of these elements, in the same method. Most of those were relaxed by a learned potential and then loosely by DFT, which in a few left the potential's cell as it was.", "Without spin–orbit coupling, which lowers free atoms of Tl, Pb, Bi and Po, the cohesive energy is too high.", "The states at the Fermi level are averaged over about 0.1 eV.", "Our list of phases has no other structure of this formula, so none was compared."], "structure": {"cell": {"a": 4.548, "b": 7.707, "c": 9.464}, "sites": [["Sr", "4i", 0, 0, 0.2787], ["Bi", "2b", 0, 0.5, 0.5], ["Sb", "4g", 0, 0.3, 0]], "relaxed_in": "r²SCAN+rVV10", "before_relaxation": {"source": "a guess, made by putting other elements into another crystal's structure, and relaxing or resizing it with learned potentials", "space_group": "Immm", "cell": {"a": 4.62, "b": 7.678, "c": 9.434}, "sites": [["Sr", "4i", 0, 0, 0.2805], ["Bi", "2b", 0, 0.5, 0.5], ["Sb", "4g", 0, 0.2985, 0]]}}, "values": {"formation_energy_eV_per_atom": -0.931, "energy_above_hull_meV_per_atom": 4, "cohesive_energy_eV_per_atom": 3.34, "band_gap_eV": 0.0, "states_at_fermi_level_per_eV_per_atom": 0.42, "unenhanced_sommerfeld_coefficient_mJ_per_K2_per_mol_of_atoms": 0.98, "density_g_per_cm3": 6.29, "volume_Å3_per_atom": 33.17, "magnetic_order": "none", "formation_energy_with_spin_orbit_eV_per_atom": -0.933, "band_gap_with_spin_orbit_eV": 0.0, "states_at_fermi_level_with_spin_orbit_per_eV_per_atom": 0.34, "dimensions_of_bonding": 3, "is_polar": false, "nearest_neighbours_Å": {"Sb–Sb": 3.08, "Bi–Sb": 3.24, "Sr–Sb": 3.45}, "neighbours": {"Sr": "6 Sb (4 at 3.45 and 2 at 3.51 Å) and 2 Bi at 3.48 Å", "Bi": "4 Sb at 3.24 Å and 4 Sr at 3.48 Å", "Sb": "1 Sb at 3.08 Å, 2 Bi at 3.24 Å and 6 Sr (4 at 3.45 and 2 at 3.51 Å)"}, "lowest_mixture_of_other_formulas": [{"formula": "Sr2Sb3", "space_group": "P2_1/c", "share_of_atoms": 0.5, "formation_energy_eV_per_atom": -0.97, "structure_is_from": "the Materials Project"}, {"formula": "SrBi2", "space_group": "P2_1/m", "share_of_atoms": 0.3, "formation_energy_eV_per_atom": -0.726, "structure_is_by_analogy": true}, {"formula": "SrSb", "space_group": "P-62m", "share_of_atoms": 0.2, "formation_energy_eV_per_atom": -1.161, "structure_is_by_analogy": true}], "energy_above_that_mixture_meV_per_atom": 4}, "notes_on_the_results": {"notes": ["The values with spin–orbit coupling rest on a further run, with no atom moved. All the others leave it out. The coupling's change in the states at the Fermi level is only rough, above all near a band's edge, since its tetrahedra aren't corrected for the bands' curvature.", "The formation energy is relative to fcc Sr (ferromagnetic in r²SCAN+rVV10, unlike the real metal; the moments lower it by about 8 meV per atom), rhombohedral Bi and rhombohedral Sb.", "The relaxed crystal is itself among the listed phases, one built by analogy with a form of Ba₂BiSb₂.", "No lower state came from starting with parallel or opposed spins."]}, "run_times": {"relaxation_and_ground_state": ["The learned potential PET-MAD, first guess at the structure, which DFT may not use (5 atoms): 11 s on 4 vCPUs (Intel Xeon).", "r²SCAN+rVV10 single point, 5 runs (5 atoms): from 9 s (72 k-points, spin-polarised) to 17 s (576 k-points) on 4 vCPUs (AMD EPYC), summing to 63 s.", "r²SCAN+rVV10 single point, 3 runs (10 atoms, 128 k-points, spin-polarised, light settings): 10 to 14 s each on 16 vCPUs (AMD EPYC), summing to 35 s.", "r²SCAN+rVV10 relaxation, 2 runs (5 atoms): 13 s (576 k-points, 4 steps) and 17 s (256 k-points, 5 steps) on 16 vCPUs (AMD EPYC).", "r²SCAN+rVV10 single point with band energies (5 atoms, 288 k-points, bands at 228 k-points): 12 s on 16 vCPUs (AMD EPYC).", "r²SCAN+rVV10 single point with density of states (5 atoms, 135 k-points, 1,080-point k-mesh for the density of states): 15 s on 4 vCPUs (AMD EPYC).", "r²SCAN+rVV10+SOC single point with density of states (5 atoms, 135 k-points, 1,080-point k-mesh for the density of states): 41 s on 16 vCPUs (Intel Xeon).", "Together these used 37 vCPU-minutes."]}}